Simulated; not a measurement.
{"formula": "MnHf(AsO4)2", "space_group": "I-4m2", "property": "Bader charges", "method": {"name": "r²SCAN+U (U = 1.7 eV on Mn), with Bader's analysis of the density", "program": "our DFT code", "known_error": "In our tests on over 100 crystals, our DFT code's and VASP's mean charges of an element differed by 0.01 e in the median, and by about 0.3 e at most, in perchlorates, where our DFT code's match a calculation with all the electrons."}, "notes": ["Sites are numbered by element in the order of the structure's list, and are given only where an element's atoms differ by 0.05 e or more.", "A Bader charge is not an oxidation state: in a salt it's usually smaller, and in an alloy it also counts how the atoms share the space.", "Our own script averages the atoms' charges, and gives any maximum of the density on a bond between two like atoms of a non-metal or metalloid to those atoms.", "The values leave out spin–orbit coupling.", "The remaining notes are on the crystal's structure and ground state.", "In our tests on oxides of divalent Mn or Ni, the gap in r²SCAN with a U was mostly too narrow, by up to 1.8 eV.", "r²SCAN+U can choose the wrong magnetic order, or give one to a crystal that really has none."], "values": {"mean_charges_e": {"Mn": 1.64, "Hf": 2.82, "As": 2.84, "O": -1.27}, "charges_of_unlike_sites_e": {"As1": 2.89, "As2": 2.79}, "mean_basin_volumes_Å3": {"Mn": 9.2, "Hf": 9.7, "As": 7.6, "O": 13.3}}, "structure": {"cell": {"a": 6.764, "c": 6.135}, "sites": [["Mn", "2a", 0, 0, 0], ["Hf", "2c", 0, 0.5, 0.25], ["As", "2b", 0, 0, 0.5], ["As", "2d", 0, 0.5, 0.75], ["O", "8i", 0.192, 0, 0.6741], ["O", "8i", 0.3174, 0, 0.0615]], "relaxed_in": "r²SCAN+U (U = 1.7 eV on Mn)", "starting_structure": "a calculated one from the Alexandria database"}, "ground_state": {"method": "r²SCAN+U", "program": "our DFT code", "energy_above_hull_meV_per_atom": 6, "magnetic_order": "antiferromagnetic"}, "run_times": {"this_property": ["Our DFT code, r²SCAN+U single point with Bader charges (24 atoms, 128 k-points, spin-polarised): 54 s on 16 vCPUs (AMD EPYC)."]}}